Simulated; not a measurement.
{"formula": "Cs3LaY2Se6", "space_group": "C2/m", "property": "orbital make-up of the electronic states", "method": {"name": "r²SCAN+rVV10, with Löwdin's projections of the states", "program": "our DFT code", "known_error": "In our tests on 61 crystals, our DFT code and VASP agreed within 0.05 eV on a centre and 1 point on a share nine times in ten, but another choice of orbitals often changes a share by 10 to 60% of itself, and typically moves a centre by 0.1 eV, or by 0.3 for an early metal's d and 0.7 for a metal's p."}, "notes": ["Our DFT code projects the states on free atoms' orbitals, made orthogonal by Löwdin's method, and our own script averages over energy, so counts and shares are approximate.", "A shell's centre is the mean energy of the middle 80% of its filled states, over all its element's atoms, and its marks are the means around their 10% and 90% points. Its count includes its share of the bonds, so a formally empty shell has one too.", "Energies are from the valence-band top, and states are counted down to −12 eV, or −17 for Cs 5p, La 5d, Y 4d and Se 4p. A shell may have gaps between its marks, so its centre is a mean and needn't be a level. Weight in a distant band can pull a mark far out, and the centre too.", "The shares of the highest filled and the lowest empty state are means over any states that are degenerate with them. Those within 0.3 eV can differ, since a flatter band nearby can outweigh that state.", "The rest of the states lies in shells that aren't named, such as most elements' outer s, or in no orbital, as between the atoms. Most metals' empty p shells aren't projected on, so their neighbours' counts and shares take in part of that weight.", "The empty d shell of Cs isn't projected on, so the other atoms' shares take in part of that weight.", "The d shells of La and Y are wide enough to take in part of the neighbours' states, so their weight in the filled states can be too high.", "The f shell of La is empty in the free atom, so its count is mixed in from other states, and its weight in the filled states depends much on the projection.", "These states are calculated without spin–orbit coupling, which would split Cs 5p and Se 4p.", "The remaining notes are on the crystal's structure and ground state.", "The gap in r²SCAN+rVV10 is typically 20 to 30% too narrow, by our tests."], "structure": {"cell": {"a": 7.439, "b": 12.883, "c": 8.681, "beta": 106.61}, "sites": [["Cs", "2a", 0, 0, 0], ["Cs", "4g", 0, 0.3361, 0], ["La", "2d", 0, 0.5, 0.5], ["Y", "4h", 0, 0.1669, 0.5], ["Se", "4i", 0.2175, 0, 0.6881], ["Se", "8j", 0.2358, 0.3274, 0.6894]], "relaxed_in": "r²SCAN+rVV10", "starting_structure": "a calculated one from the Alexandria database"}, "values": {"filled_shells": {"Cs 5p": {"electrons_per_atom": 6.0, "centre_eV": -8.12, "lower_mark_eV": -8.6, "upper_mark_eV": -7.9}, "La 5d": {"electrons_per_atom": 1.7, "centre_eV": null, "lower_mark_eV": null, "upper_mark_eV": -0.9}, "La 4f": {"electrons_per_atom": 0.2, "centre_eV": -0.75, "lower_mark_eV": -3.5, "upper_mark_eV": -0.2}, "Y 4d": {"electrons_per_atom": 1.7, "centre_eV": null, "lower_mark_eV": null, "upper_mark_eV": -0.9}, "Se 4p": {"electrons_per_atom": 4.9, "centre_eV": -1.29, "lower_mark_eV": -2.3, "upper_mark_eV": -0.4}}, "shares_within_0.3_eV_of_the_valence_band_top_percent": {"Se 4p": 92, "La 4f": 2, "Y 4d": 1, "La 5d": 1, "the rest": 4}, "shares_within_0.3_eV_of_the_conduction_band_bottom_percent": {"Y 4d": 40, "La 5d": 25, "Se 4p": 6, "La 4f": 1, "the rest": 29}, "shares_of_the_highest_filled_state_percent": {"Se 4p": 95, "La 4f": 3, "the rest": 2}, "shares_of_the_lowest_empty_state_percent": {"Y 4d": 40, "La 5d": 25, "Se 4p": 5, "the rest": 31}}, "ground_state": {"method": "r²SCAN+rVV10", "program": "our DFT code", "energy_above_hull_meV_per_atom": 5, "magnetic_order": "none"}, "notes_on_the_results": {"notes": ["Part of La 5d lies far down, among the s bands, which pull its lower mark down to −10.6 eV, and can pull its centre too, which comes out at −2.44 eV, so neither is given as a value.", "Part of Y 4d lies far down, among the s bands, which pull its lower mark down to −10.5 eV, and can pull its centre too, which comes out at −2.35 eV, so neither is given as a value.", "The highest energy at which Cs 5p holds most of the states is −7.80 eV, and the next band begins 4.90 eV above that."]}, "run_times": {"this_property": ["Our DFT code, r²SCAN+rVV10 single point with density of states (12 atoms, 48 k-points, 567-point k-mesh for the density of states): 91 s on 16 vCPUs (Intel Xeon)."]}}